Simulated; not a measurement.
{"formula": "Li2AgAsS4", "space_group": "I-42m", "property": "band gap", "method": {"name": "HSE06, without phonons or spin–orbit coupling, but for the values that name the coupling", "program": "dft", "known_error": "In our tests on 80 compounds of Cu or Ag, HSE06 missed the measured gap by 0.35 eV on average, and was usually too narrow."}, "notes": ["HSE06's band edges were sought on its k-mesh, at points where the ground state's bands lie at or near their edges, and where its own levels pointed to a narrower gap. So a place that symmetry doesn't fix is usually taken from those bands, and is only rough.", "Coordinates of k are in the reciprocal axes of the conventional cell."], "values": {"band_gap_eV": 2.55, "gap_type": "indirect", "valence_top_at": "near k = (0.62, 0, 0)", "conduction_bottom_at": "zone-boundary point k = (0.5, 0.5, 0)", "least_direct_gap_eV": 2.96, "least_direct_gap_at": "zone-boundary point k = (0.5, 0.5, 0)", "band_gap_with_spin_orbit_eV": 2.54}, "structure": {"cell": {"a": 5.655, "c": 10.421}, "sites": [["Li", "4d", 0, 0.5, 0.25], ["Ag", "2a", 0, 0, 0], ["As", "2b", 0, 0, 0.5], ["S", "8i", 0.2202, 0.2202, 0.3761]], "relaxed_in": "r²SCAN", "starting_structure": "a calculated one from the Alexandria database"}, "ground_state": {"method": "r²SCAN", "program": "dft", "energy_above_hull_meV_per_atom": 0, "band_gap_eV": 1.73, "magnetic_order": "none"}, "notes_on_the_results": {"notes": ["The gap with spin–orbit coupling is HSE06's, less the 0.01 eV that the coupling takes from the gap in r²SCAN on this structure."]}, "run_times": {"this_property": ["HSE06 single point with band energies (8 atoms, 75 k-points, bands at 7 k-points): 21 s on 16 vCPUs (Intel Xeon).", "r²SCAN+SOC single point with band energies (8 atoms, 75 k-points, with a search for the band edges over many further k-points): 21 s on 16 vCPUs (Intel Xeon).", "Together these used 11 vCPU-minutes.", "Of these, the runs added for a study of the band edges with spin–orbit coupling (methods run: r²SCAN+SOC) used 5.6 vCPU-minutes.", "A calculation may also rest on runs that weren't added for it."]}}